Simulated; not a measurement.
{"formula": "BaRhGa2", "space_group": "Pmmn", "property": "electric field gradients and quadrupole couplings", "method": {"name": "r²SCAN", "program": "dft", "known_error": "In our tests on 74 crystals, 83 quadrupole couplings of various elements lay typically 10% from the measured ones, and within 25% four times in five, though small ones can be far off."}, "notes": ["The gradients are for atoms at rest. Vzz is the tensor's principal value of largest size. A coupling is the size of eQVzz/h, for the isotope's tabulated quadrupole moment Q (Stone, IAEA, INDC(NDS)-0833, 2021)."], "caution": "Some of these results are doubtful; see the notes after them.", "structure": {"origin_choice": 2, "cell": {"a": 4.21, "b": 6.991, "c": 6.43}, "sites": [["Ba", "2a", 0.25, 0.25, 0.1016], ["Rh", "2b", 0.25, 0.75, 0.3777], ["Ga", "4e", 0.25, 0.0464, 0.6135]], "relaxed_in": "r²SCAN", "starting_structure": "a calculated one from the Alexandria database"}, "values": {"sites": {"Ba": {"Vzz_1e21_V_per_m2": 10.6, "asymmetry": 0.9, "isotope": "137Ba", "quadrupole_coupling_size_MHz": 60.6, "highest_NQR_line_MHz": 34.1}, "Rh": {"Vzz_1e21_V_per_m2": 2.82, "asymmetry": 0.77}, "Ga": {"Vzz_1e21_V_per_m2": 8.55, "asymmetry": 0.18, "Vzz_axis": "at 75° to its shortest bond (to Rh)", "isotope": "69Ga", "quadrupole_coupling_size_MHz": 35.4, "highest_NQR_line_MHz": 17.8}}}, "ground_state": {"method": "r²SCAN", "program": "dft", "energy_above_hull_meV_per_atom": 76, "magnetic_order": "none"}, "notes_on_the_results": {"notes": ["By Löwdin's projections, Ga's p orbital along the axis of Vzz holds 0.65 electrons, and the two across it 0.74 each on average. These counts move charge from anions to cations, so they compare only between sites with like neighbours, and to about 0.03 electron. In our tests an imbalance of under 0.2 electron followed the gradient poorly.", "At Ba and Rh, a coarser mesh of k-points may change the gradient by up to a quarter, or by 0.04 × 10²¹ V/m² where it is small.", "Where the asymmetry is near 1, Vzz's sign and axis say little.", "The remaining notes are on the crystal's structure and ground state.", "Another structure of this formula, one built by analogy with a form of BaRhIn₂, in space group Cmcm, lies 20 meV per atom below the crystal."]}, "run_times": {"this_property": ["r²SCAN single point with electric field gradients, 2 runs (8 atoms): 11 s (1,008 k-points) and 19 s (2,016 k-points) on 16 vCPUs (Intel Xeon).", "r²SCAN single point (8 atoms, 480 k-points): 47 s on 4 vCPUs (Intel Xeon).", "Together these used 11 vCPU-minutes."]}}